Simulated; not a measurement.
{"material": "amorphous SiO₂/largely crystalline HfO₂ with an oxide layer of 50% Tc and 50% Y, at 3.6×10¹⁴ cations/cm²", "family": "thinner and thicker dipole layers between amorphous silica and largely crystalline hafnia", "design": {"dopant": "Tc", "codopant": "Y", "share": 50, "cations": 4}, "added_cations_1e14_per_cm2": {"Tc": 1.81, "Y": 1.81}, "method": "Learned potentials made this structure. NEP89 quenched the two films, and PET-MAD relaxed them, and then, with every mass set to 25 u, melted the middle of the stack at 5000 K, held it at 3200 K for 4.5 ps, cooled it to 1400 K in 9 ps and then to 100 K, and relaxed it. r²SCAN at 500 eV (PAW, Γ point, dipole correction) then relaxed it for up to 12 steps, towards 0.12 eV/Å. Atoms tagged 0 stayed where the potentials put them, and those tagged 2 moved as one body. The undoped stacks' and crystalline oxides' values were calculated beforehand in the DFT code, with the same PAW files. A threshold shift is the vacuum step of a blank, which is the same stack with a layer of HfO₂, less this stack's. In trials with Tc alone, at eight cations a cell, no chain of bonds joined the silica to the hafnia in 8 of 11 cells. The shift of such a cell is that of two separate faces with the oxide between them, and not of a bonded gate stack. The blank's layer has as many cations as this one. What HSE06 adds to the blank is taken from a blank with eight. No cell was tested for whether bonds still join the silica to the hafnia.", "check_against_measurements": "At this dose the method failed its check. With La, Al and Y, mean shifts from the blank were 0.165 V off, where predicting no shift gives 0.166, though the three came out in the measured order. From the stack with no layer, which wasn't the check's zero, they were 0.05 V off. The measured values were interpolated or scaled from other doses, and the other elements and quantities are unchecked at this one. No measured shift was compared for Tc. Measured with Y alone, in other stacks: −0.14 V for 0.1 nm of its oxide, and −0.22 V for 0.7 nm (Zheng et al., IEEE Transactions on Electron Devices, 2022).", "limits": "There is no silicon channel, gate metal or fixed charge, and the layer was put at the interface by hand. The potentials have no explicit long-range electrostatics. PET-MAD's energies favour large dipoles more than r²SCAN's do, so it probably exaggerates differences between layers. The slab's free faces can set its gap. The melt's height is fixed by an assumed volume for each oxide, which the added thickness mostly repeats.", "note": "This is one small glass. Its step scatters from glass to glass by 0.6 to 1.2 V, depending on the layer, so only the mean of many is a prediction. A state's shares are as the DFT code divides it among the atoms, and another division would give other shares.", "zero_of_the_shifts": "The blank only adds HfO₂ to HfO₂, which should shift nothing, yet its vacuum step lies 0.21 ± 0.05 V from that of the stack with no layer, for an unknown cause. So the zero of these shifts is unsure by about that much, and those from the blank were mostly more negative than the measured ones.", "threshold_shift_of_all_cells_V": {"mean": -0.266, "standard_error": 0.083, "cells": 114, "mean_from_the_stack_with_no_layer": -0.044}, "r2SCAN": {"vacuum_step_hafnia_less_silica_eV": -2.047, "slab_gap_eV": 1.665, "highest_filled_state_shares": {"Si": 0.01, "O": 0.95, "Hf": 0.01, "Tc": 0.01, "Y": 0.02}, "lowest_empty_state_shares": {"Si": 0.0, "O": 0.5, "Hf": 0.02, "Tc": 0.48, "Y": 0.0}, "threshold_shift_V": 1.445, "largest_force_left_eV_per_angstrom": 0.269, "dopants": {"Tc": {"effective_coordination_number": 3.97, "oxygen_bond_angstrom": 1.728, "share_of_its_oxygens_on_Si": 0.0, "share_of_its_oxygens_on_Hf": 0.5}, "Y": {"effective_coordination_number": 5.14, "oxygen_bond_angstrom": 2.231, "share_of_its_oxygens_on_Si": 0.3, "share_of_its_oxygens_on_Hf": 0.8}}, "Si_O_Si_bridges": 43, "oxygens_on_one_Si": 10, "O_O_bonds": 0}, "structure_from_the_learned_potentials": {"cell_angstrom": [10.5, 10.5, 29.0], "elements": "Si Si O O O O O Si O O Si O O O Si O O O Si O O Si Si O O O O Si O O O O Si O Si O Si O Si O O O O O Si O Si Si Si O O Si Si O O O O O O Si O O O O O Si O Si Si O Si O O O O Hf O Hf Hf Hf O O O O O O Hf Hf Hf O O O Hf Hf Hf O O O O O Hf O O O O Hf Hf O O Hf O Hf O O O Hf Hf O O O Hf Hf O O Hf O Hf Hf O Hf O Hf O O O O O O O O O O O O Tc Y Y O Tc O O O O O O O O O", "tags": "00011101010000001100100100011011000111101101111110000000010110110001011022212212211211211212211211212222111122221212121212111122212211111111222211111111111111", "positions_angstrom": [[7.484, 8.54, 6.319], [7.099, 0.85, 6.308], [1.597, 6.34, 5.977], [5.413, 0.072, 11.886], [4.482, 8.475, 15.62], [6.753, 1.789, 13.924], [4.735, 9.194, 8.986], [1.748, 9.072, 11.735], [6.748, 2.186, 5.441], [10.099, 1.859, 11.348], [2.865, 2.581, 6.444], [6.34, 3.605, 7.552], [8.898, 7.745, 6.366], [1.711, 3.65, 6.008], [1.023, 4.974, 6.618], [5.766, 0.5, 7.208], [1.549, 2.978, 15.081], [4.215, 5.808, 14.656], [5.43, 6.338, 6.083], [4.28, 2.982, 5.804], [6.514, 2.379, 11.127], [6.027, 9.98, 8.458], [9.657, 0.68, 8.138], [8.145, 0.221, 11.729], [5.428, 6.012, 7.698], [2.886, 7.628, 7.934], [1.308, 4.886, 8.221], [0.916, 4.309, 14.309], [1.008, 6.303, 10.665], [9.919, 5.189, 6.427], [6.7, 0.306, 9.626], [1.057, 5.628, 15.241], [6.574, 5.019, 8.335], [10.076, 2.051, 8.932], [5.82, 3.424, 6.011], [1.71, 3.017, 10.262], [6.702, 0.752, 11.17], [3.96, 2.011, 12.852], [0.718, 6.307, 12.284], [6.456, 7.503, 5.653], [3.524, 1.142, 10.362], [10.002, 4.409, 9.983], [7.07, 8.876, 7.867], [9.718, 6.264, 12.849], [5.727, 3.791, 10.855], [6.586, 4.78, 9.906], [7.575, 0.948, 15.024], [3.893, 0.711, 11.916], [9.644, 0.281, 11.058], [3.097, 2.569, 8.044], [2.08, 8.963, 5.848], [1.762, 10.338, 6.678], [2.645, 7.499, 6.329], [8.332, 1.097, 7.328], [2.472, 10.2, 8.122], [7.482, 9.965, 5.508], [10.321, 6.966, 8.377], [2.414, 8.745, 10.281], [4.007, 6.961, 5.64], [0.394, 5.668, 9.338], [2.798, 10.119, 12.428], [2.395, 1.121, 5.923], [9.51, 10.264, 9.483], [4.303, 3.606, 10.107], [0.201, 0.15, 7.008], [9.241, 6.435, 7.256], [7.943, 5.784, 7.948], [0.101, 2.891, 10.171], [3.154, 8.936, 8.856], [0.277, 9.799, 11.672], [3.142, 2.57, 9.666], [5.884, 4.93, 5.355], [5.628, 4.258, 21.628], [5.63, 7.758, 21.622], [8.155, 0.764, 21.823], [5.948, 7.773, 19.473], [8.152, 7.762, 21.819], [4.371, 0.758, 23.206], [0.642, 0.679, 19.193], [9.621, 4.26, 23.218], [2.901, 7.755, 21.813], [9.092, 8.413, 15.756], [1.758, 6.015, 19.974], [0.38, 0.771, 21.624], [9.758, 4.746, 18.812], [5.905, 1.01, 17.972], [4.372, 4.256, 23.211], [10.065, 2.052, 15.656], [0.949, 4.244, 19.576], [5.661, 2.51, 23.586], [8.103, 2.068, 16.26], [0.377, 4.258, 21.635], [9.621, 7.761, 23.206], [2.78, 2.66, 16.833], [8.158, 5.799, 18.224], [3.222, 2.504, 23.64], [6.956, 5.99, 20.002], [4.4, 6.335, 19.444], [0.413, 9.513, 23.569], [0.036, 9.688, 17.724], [1.789, 9.509, 22.101], [0.379, 7.757, 21.624], [2.905, 0.761, 21.815], [3.222, 9.506, 23.627], [1.892, 7.372, 17.526], [7.306, 0.86, 19.382], [5.334, 4.436, 19.528], [9.045, 5.649, 16.413], [8.471, 6.016, 23.639], [9.624, 0.762, 23.209], [5.632, 0.768, 21.626], [1.785, 2.508, 22.114], [7.274, 7.636, 17.922], [5.661, 9.509, 23.573], [0.767, 1.706, 17.291], [7.037, 6.01, 22.111], [0.571, 5.967, 17.067], [8.153, 4.261, 21.831], [6.477, 10.418, 15.608], [3.223, 6.011, 23.637], [2.7, 7.74, 19.215], [7.04, 9.513, 22.11], [6.521, 4.71, 17.914], [6.676, 7.097, 14.369], [4.918, 10.094, 16.919], [1.595, 2.377, 19.899], [4.37, 7.755, 23.201], [1.785, 6.005, 22.113], [8.474, 9.512, 23.637], [5.322, 3.187, 13.776], [0.412, 6.013, 23.585], [7.037, 2.512, 22.116], [1.777, 9.49, 19.854], [9.28, 1.124, 19.304], [7.988, 10.061, 17.737], [6.879, 9.495, 20.033], [3.363, 0.742, 16.881], [4.188, 3.38, 18.279], [9.853, 3.715, 14.433], [4.444, 8.797, 18.515], [8.473, 2.511, 23.645], [5.661, 6.01, 23.578], [0.413, 2.508, 23.588], [2.902, 4.257, 21.828], [9.082, 8.777, 17.384], [8.313, 5.494, 14.346], [6.094, 3.008, 16.761], [9.154, 0.595, 14.665], [4.952, 7.306, 14.368], [1.392, 4.866, 12.865], [1.638, 4.349, 17.649], [9.732, 7.314, 18.304], [6.649, 4.214, 14.969], [6.751, 2.72, 19.95], [1.527, 7.713, 12.624], [4.489, 7.827, 12.852], [4.27, 3.006, 15.548], [5.6, 4.491, 12.296]]}, "structure_after_r2SCAN": {"cell_angstrom": [10.5, 10.5, 29.0], "elements": "Si Si O O O O O Si O O Si O O O Si O O O Si O O Si Si O O O O Si O O O O Si O Si O Si O Si O O O O O Si O Si Si Si O O Si Si O O O O O O Si O O O O O Si O Si Si O Si O O O O Hf O Hf Hf Hf O O O O O O Hf Hf Hf O O O Hf Hf Hf O O O O O Hf O O O O Hf Hf O O Hf O Hf O O O Hf Hf O O O Hf Hf O O Hf O Hf Hf O Hf O Hf O O O O O O O O O O O O Tc Y Y O Tc O O O O O O O O O", "tags": "00011101010000001100100100011011000111101101111110000000010110110001011022212212211211211212211211212222111122221212121212111122212211111111222211111111111111", "positions_angstrom": [[7.484, 8.54, 6.319], [7.099, 0.85, 6.308], [1.597, 6.34, 5.977], [5.482, 0.089, 11.933], [4.817, 9.205, 15.848], [7.27, 2.125, 13.895], [4.735, 9.194, 8.986], [1.82, 9.223, 11.741], [6.748, 2.186, 5.441], [10.087, 1.927, 11.344], [2.865, 2.581, 6.444], [6.34, 3.605, 7.552], [8.898, 7.745, 6.366], [1.711, 3.65, 6.008], [1.023, 4.974, 6.618], [5.766, 0.5, 7.208], [1.941, 3.506, 15.22], [4.602, 6.399, 15.757], [5.43, 6.338, 6.083], [4.28, 2.982, 5.804], [6.48, 2.411, 11.178], [6.027, 9.98, 8.458], [9.657, 0.68, 8.138], [8.175, 0.267, 11.718], [5.428, 6.012, 7.698], [2.886, 7.628, 7.934], [1.308, 4.886, 8.221], [1.258, 4.782, 14.424], [1.083, 6.366, 10.623], [9.919, 5.189, 6.427], [6.69, 0.336, 9.622], [1.476, 6.159, 15.25], [6.574, 5.019, 8.335], [10.076, 2.051, 8.932], [5.82, 3.424, 6.011], [1.718, 3.023, 10.256], [6.731, 0.779, 11.162], [4.181, 2.039, 13.006], [0.864, 6.476, 12.236], [6.456, 7.503, 5.653], [3.607, 1.24, 10.446], [10.03, 4.45, 9.998], [7.07, 8.876, 7.867], [9.87, 6.454, 12.819], [5.705, 3.834, 10.848], [6.61, 4.783, 9.909], [7.998, 1.462, 15.166], [3.997, 0.802, 11.992], [9.671, 0.346, 11.049], [3.097, 2.569, 8.044], [2.08, 8.963, 5.848], [1.762, 10.338, 6.678], [2.645, 7.499, 6.329], [8.332, 1.097, 7.328], [2.472, 10.2, 8.122], [7.482, 9.965, 5.508], [10.321, 6.966, 8.377], [2.457, 8.83, 10.302], [4.007, 6.961, 5.64], [0.419, 5.696, 9.333], [2.86, 10.243, 12.473], [2.395, 1.121, 5.923], [9.523, 10.276, 9.493], [4.298, 3.679, 10.076], [0.201, 0.15, 7.008], [9.241, 6.435, 7.256], [7.943, 5.784, 7.948], [0.108, 2.922, 10.151], [3.154, 8.936, 8.856], [0.341, 9.919, 11.676], [3.159, 2.606, 9.664], [5.884, 4.93, 5.355], [6.133, 4.957, 21.722], [6.136, 8.458, 21.715], [8.661, 1.464, 21.916], [6.445, 8.457, 19.59], [8.658, 8.462, 21.913], [4.877, 1.457, 23.299], [1.156, 1.35, 19.321], [10.126, 4.96, 23.311], [3.407, 8.454, 21.906], [9.597, 9.043, 15.899], [2.259, 6.692, 20.079], [0.886, 1.47, 21.718], [10.229, 5.418, 18.892], [6.334, 1.716, 18.119], [4.878, 4.955, 23.305], [10.475, 2.58, 15.829], [1.419, 4.941, 19.658], [6.167, 3.209, 23.679], [8.472, 2.684, 16.321], [0.882, 4.958, 21.728], [10.127, 8.461, 23.3], [3.195, 3.287, 16.978], [8.641, 6.465, 18.292], [3.727, 3.203, 23.734], [7.453, 6.666, 20.085], [4.906, 7.008, 19.531], [0.918, 10.212, 23.662], [0.525, 10.355, 17.827], [2.295, 10.208, 22.195], [0.884, 8.456, 21.717], [3.411, 1.46, 21.909], [3.728, 10.205, 23.72], [2.354, 7.995, 17.604], [7.783, 1.551, 19.477], [5.842, 5.113, 19.592], [9.455, 6.272, 16.468], [8.977, 6.716, 23.733], [10.13, 1.461, 23.302], [6.137, 1.468, 21.72], [2.291, 3.208, 22.208], [7.795, 8.346, 18.049], [6.166, 10.208, 23.667], [1.168, 2.408, 17.47], [7.543, 6.71, 22.204], [1.028, 6.606, 17.065], [8.658, 4.961, 21.925], [6.833, 11.053, 15.816], [3.728, 6.71, 23.73], [3.17, 8.388, 19.285], [7.545, 10.212, 22.203], [7.011, 5.372, 17.962], [6.965, 7.561, 14.818], [5.263, 10.834, 17.141], [2.081, 3.085, 20.002], [4.875, 8.455, 23.294], [2.29, 6.705, 22.207], [8.979, 10.211, 23.731], [5.634, 3.248, 13.757], [0.917, 6.712, 23.679], [7.543, 3.211, 22.21], [2.27, 10.149, 19.958], [9.773, 1.74, 19.411], [8.477, 10.761, 17.797], [7.382, 10.184, 20.127], [3.631, 1.376, 17.33], [4.661, 4.093, 18.326], [10.2, 4.229, 14.651], [4.928, 9.476, 18.669], [8.979, 3.21, 23.738], [6.166, 6.709, 23.671], [0.919, 3.207, 23.682], [3.407, 4.956, 21.922], [9.565, 9.451, 17.516], [8.573, 5.91, 14.434], [6.493, 3.69, 16.776], [9.583, 1.066, 14.916], [5.236, 7.745, 14.943], [1.624, 5.141, 12.901], [2.09, 5.031, 17.726], [10.226, 7.95, 18.369], [6.875, 4.602, 14.834], [7.259, 3.42, 20.049], [1.639, 7.864, 12.607], [4.571, 7.821, 13.411], [4.681, 3.237, 15.617], [5.55, 4.539, 12.283]]}, "run_times": ["melt and quench of 2 cells with the learned potential PET-MAD, 64 runs (158 atoms): 2,080 to 5,128 s each on 4 vCPUs (AMD EPYC, Intel Xeon).", "r²SCAN relaxation, 128 runs (158 atoms): 125 to 677 s each on 16 vCPUs (AMD EPYC, Intel Xeon).", "HSE06 single point, 3 runs (158 atoms): 720 to 1,061 s each on 16 vCPUs (AMD EPYC)."]}